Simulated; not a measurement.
{"formula": "Na2PaNpN4", "space_group": "P2/m", "property": "refractive index and optical absorption", "method": {"name": "r²SCAN by independent particles, moved to HSE06's gap, without excitons, local fields, phonons or spin–orbit coupling", "program": "dft", "known_error": "We have no test on magnets, and in our tests on 54 other crystals with direct gaps over 1.2 eV, it missed the refractive index measured below the gap by 3% on average."}, "notes": ["Spin–orbit coupling, which is left out, splits a partly filled f shell, and may change the gap and this spectrum markedly.", "The onsets share the error of HSE06's gap. We have no test on such magnets, and in our tests on four magnetic dioxides of actinides HSE06 missed the measured gap by 0.3 eV on average.", "The remaining notes are on the crystal's structure and ground state.", "Few compounds of Pa have been made, so a missing competing phase is likelier than usual.", "A partly filled 5f shell has several states in r²SCAN, and a calculation can end in one that is up to 0.1 eV per atom above the lowest, with another gap and another ranking of the magnetic orders.", "The ground state's moments on neptunium are the spins alone, without the orbital moments that spin–orbit coupling brings. The real moments on neptunium, and their order, may be quite different, or they may vanish.", "r²SCAN puts the filled 5f levels of neptunium too high and the empty ones too low, so the real gap may be much wider than r²SCAN's.", "With spin–orbit coupling a gap in r²SCAN is usually too narrow, so it needn't be nearer the real one than the gap without.", "r²SCAN can choose the wrong magnetic order, or give one to a crystal that really has none."], "caution": "Some of these results are doubtful; see the notes after them.", "values": {"refractive_index_at_long_wavelengths": 2.48, "electronic_permittivity": 6.14, "refractive_index_at_589_nm": 2.71, "refractive_index_at_589_nm_by_polarisation": {"nearly perpendicular to the bc plane": 2.2, "at 9° from c": 2.87, "along b": 2.99}, "birefringence_at_long_wavelengths": 0.586, "birefringence_at_589_nm": 0.784, "abbe_number": null, "onset_of_direct_absorption_at_1_per_μm_eV": 2.52, "onset_above_band_gap_eV": 0.23, "onset_of_direct_absorption_at_10_per_μm_eV": 2.52, "direct_absorption_at_589_nm_per_μm": 0, "efficiency_of_an_ideal_solar_cell_0.5_μm_thick_by_direct_absorption_percent": 10.8}, "structure": {"cell": {"a": 5.895, "b": 3.594, "c": 6.044, "beta": 107.63}, "sites": [["Na", "1a", 0, 0, 0], ["Na", "1f", 0, 0.5, 0.5], ["Pa", "1e", 0.5, 0.5, 0], ["Np", "1g", 0.5, 0, 0.5], ["N", "2m", 0.3176, 0, 0.7565], ["N", "2n", 0.3131, 0.5, 0.2618]], "relaxed_in": "r²SCAN", "starting_structure": "a calculated one from the Alexandria database"}, "ground_state": {"method": "r²SCAN", "program": "dft", "energy_above_hull_meV_per_atom": null, "magnetic_order": "antiferromagnetic"}, "notes_on_the_results": {"notes": ["Every transition is moved up by 1.46 eV, which makes the least direct gap 2.52 eV, as in HSE06. The band gap in HSE06 is 2.29 eV, and without phonons nothing is absorbed between the two.", "The transition across r²SCAN's least direct gap is weak: its Kane energy 2|p|²/m is 0.20 eV, as a mean over polarisations. No transition at that point up to 3.0 eV higher has a mean Kane energy of 1 eV. But absorption is strong just above that gap, so the transition across the least direct gap doesn't describe the edge.", "Some polarisation reaches 1 per μm at 2.52 eV, and at 2.89 eV all of them do, a spread of 0.37 eV. The first polarisation lies along b and the last at 41° from a, 90° apart.", "The mean index rises by 0.6937 from 656 to 486 nm, for an Abbe number of 2.5, which doesn't count, since the crystal absorbs at or near those wavelengths.", "Sunlight (AM1.5G) offers 9.1 mA/cm² above the band gap of 2.29 eV, of which a film 500 nm thick on a mirror, with no reflection at its front, absorbs 5.9 by direct transitions. With only the radiative loss of a perfect absorber with that gap, a film's efficiency would be 10.8%. That is as uncertain as the absorption near the edge.", "The shift exceeds the gap that it corrects, so the strength of the absorption near the edge is uncertain. Where that absorption is strong, the index is uncertain too, even at long wavelengths. In a magnet one shift for all transitions is crude, and those within an ion's own shell, which colour many such crystals, are missing. With Pa and Np, spin–orbit coupling could lower the edge by anything from almost nothing to about 1.2 eV, and no value from this spectrum is corrected for that. If p, d or f levels of Pa and Np form a band edge, spin–orbit coupling mixes them, which can brighten a weak or forbidden transition, though not one that parity forbids, and can shrink the spread between polarisations. r²SCAN misplaces the f levels of Pa and Np, so the transitions from or to them are unreliable.", "The remaining notes are on the crystal's structure and ground state.", "A run with spin–orbit coupling can settle in several states, so it was started both afresh and from the saved density of a run without the coupling. The start from the density gives the values with the coupling, since it ended 83 meV per Np atom below the fresh start, which had a gap of 0.34 eV. These starts can't rule out a still lower state. Each run that read the density was on the DFT code, and its time includes a repeat of the run that saved it."]}, "run_times": {"this_property": ["HSE06 single point with band energies, 2 runs (16 atoms, 32 k-points, bands at 9 k-points, spin-polarised): 6.5 to 6.7 min each on 16 vCPUs (Intel Xeon).", "PBEsol+U single point, 3 runs (16 atoms, 12 k-points, spin-polarised): 29 s to 1.9 min each on 4 vCPUs (Intel Xeon), summing to 3.1 min.", "PBEsol+U search for the lowest filling of the orbitals (16 atoms, 12 k-points, spin-polarised, light settings): 76 s on 4 vCPUs (Intel Xeon).", "r²SCAN single point with independent-particle optics, 2 runs (16 atoms, 160 k-points, spin-polarised): 82 s (1 k-point for the optics, 70 empty bands) and 15 min (100 empty bands, k·p interpolation between the k-points) on 16 vCPUs (Intel Xeon).", "Together these used 8.2 vCPU-hours."]}}